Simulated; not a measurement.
{"formula": "NaLiSb2S4", "space_group": "C2", "property": "relaxed structure and formation energy", "method": {"name": "r²SCAN", "program": "dft", "known_error": "On compounds other than oxides and halides in our tests, it missed measured formation enthalpies by 0.06 eV per atom and volumes by 1.6% on average. Its competing phases and elements may have used any of our builds. Put on one zero, their energies agreed within 0.13 meV per atom in nine of ten, but about one magnetic run in fifty ended in another state."}, "notes": ["The values with spin–orbit coupling rest on a further run, with no atom moved. All the others leave it out.", "The hull is built from a list of measured and predicted phases of these elements, in the same method. Most of those were relaxed by a learned potential and then loosely by DFT, which in a few left the potential's cell as it was.", "A label such as Sb1 counts that element's sites, in the structure's order.", "The formation energy is relative to bcc Na, bcc Li, rhombohedral Sb and orthorhombic S₈.", "Our list of phases has no other structure of this formula, so none was compared."], "caution": "Some of these results are doubtful; see the notes after them.", "structure": {"cell": {"a": 8.068, "b": 8.262, "c": 6.812, "beta": 125.37}, "sites": [["Na", "2a", 0, 0, 0], ["Li", "2b", 0, 0.242, 0.5], ["Sb", "2a", 0, 0.5354, 0], ["Sb", "2b", 0, 0.7415, 0.5], ["S", "4c", 0.2293, 0.5503, 0.4936], ["S", "4c", 0.2323, 0.7294, 0.0031]], "relaxed_in": "r²SCAN", "before_relaxation": {"source": "a calculated one from the Open Quantum Materials Database", "space_group": "C2", "cell": {"a": 8.045, "b": 8.145, "c": 6.828, "beta": 124.91}, "sites": [["Na", "2a", 0, 0, 0], ["Li", "2b", 0, 0.2679, 0.5], ["Sb", "2a", 0, 0.5321, 0], ["Sb", "2b", 0, 0.7419, 0.5], ["S", "4c", 0.2289, 0.5432, 0.4905], ["S", "4c", 0.2343, 0.7323, 0.0013]]}}, "values": {"formation_energy_eV_per_atom": -0.783, "energy_above_hull_meV_per_atom": 14, "cohesive_energy_eV_per_atom": 3.23, "band_gap_eV": 0.92, "gap_is_direct": false, "least_direct_gap_eV": 1.02, "density_g_per_cm3": 3.6, "volume_Å3_per_atom": 23.14, "magnetic_order": "none", "formation_energy_with_spin_orbit_eV_per_atom": -0.777, "band_gap_with_spin_orbit_eV": 0.89, "least_direct_gap_with_spin_orbit_eV": 0.9, "dimensions_of_bonding": 3, "is_polar": true, "nearest_neighbours_Å": {"Sb–S": 2.45, "Li–S": 2.68, "Na–S": 2.85}, "neighbours": {"Na": "6 S (2 at 2.85, 2 at 2.88 and 2 at 2.91 Å) [NaS₆ octahedron, angles 80 to 99°]", "Li": "6 S (2 at 2.68, 2 at 2.77 and 2 at 3.16 Å) [LiS₆ octahedron, uneven bonds, angles 73 to 107°]", "Sb1": "6 S (2 at 2.46, 2 at 2.75 and 2 at 3.33 Å)", "Sb2": "4 S (2 at 2.45 and 2 at 2.80 Å, the nearest two 100° apart) [SbS₄, with angles of 86, 91, 100 and 176°; 2 more S at 3.34 Å]", "S1": "2 Sb at 2.45 and 2.75 Å, 2 Li at 2.68 and 3.16 Å and 1 Na at 2.85 Å", "S2": "3 Sb (1 at 2.46, 1 at 2.80 and 1 at 3.33 Å), 1 Li at 2.77 Å and 2 Na at 2.88 and 2.91 Å"}, "shortest_distances_of_other_pairs_Å": {"Sb–Sb": 3.81, "Na–Sb": 3.84, "Li–Sb": 3.86, "Na–Li": 3.95}, "lowest_mixture_of_other_formulas": [{"formula": "LiSbS2", "space_group": "Pnma", "share_of_atoms": 0.5, "formation_energy_eV_per_atom": -0.787, "structure_is_from": "our own calculations"}, {"formula": "NaSbS2", "space_group": "C2/c", "share_of_atoms": 0.5, "formation_energy_eV_per_atom": -0.808, "structure_is_from": "the Materials Project"}], "energy_above_that_mixture_meV_per_atom": 14}, "notes_on_the_results": {"notes": ["DFT reaches this structure both by itself and after a learned potential has taken the relaxation's first steps. No distortion of lower symmetry was looked for, except any that an order of spins or orbitals brings, so the crystal may be unstable against one.", "Through its 6 S, Na shares edges with 4 Li and 6 Sb, and corners with 4 Na (Na–S–Na 171°) and 4 Sb. Through its 6 S, Li shares edges with 4 Na and 5 Sb, and corners with 4 Li (Li–S–Li 163°) and 4 Sb. Through its 6 S, Sb1 shares edges with 4 Na, 4 Li and 2 Sb, and corners with 2 Na and 6 Sb (Sb–S–Sb 87 to 171°). Through its 4 S, Sb2 shares edges with 2 Na, 1 Li and 2 Sb, and corners with 2 Na, 4 Li and 2 Sb (Sb–S–Sb 87°).", "No moments survive from a start with parallel spins.", "The band gap is indirect, from the zone-boundary point k = (0, 1, 0) to a point near k = (0.99, 0, −0.61). The least direct gap lies at the zone-boundary point k = (0, 1, 0). Here k is in the reciprocal axes of the conventional cell.", "Without spin–orbit coupling, a narrow gap in r²SCAN of a compound of Sb, Te, Hg or Tl can be too wide as well as too narrow."]}, "run_times": {"relaxation_and_ground_state": ["The learned potential PET-MAD, first guess at the structure, which DFT may not use (8 atoms): 9 s on 4 vCPUs (AMD EPYC).", "r²SCAN single point, 4 runs (8 atoms): from 7 s (32 k-points) to 21 s (200 k-points) on 4 vCPUs (Intel Xeon), summing to 60 s.", "r²SCAN relaxation, 2 runs (8 atoms, 6 steps): 14 s (32 k-points) and 18 s (60 k-points) on 4 vCPUs (Intel Xeon).", "r²SCAN single point with band energies, 6 runs (8 atoms, 60 k-points): from 9 s (bands at 7 k-points) to 33 s (bands at 118 k-points) on 4 vCPUs (Intel Xeon), summing to 87 s.", "r²SCAN+SOC single point with band energies (8 atoms, 32 k-points, bands at 11 k-points): 18 s on 4 vCPUs (Intel Xeon).", "Together these used 14 vCPU-minutes."]}}